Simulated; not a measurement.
{"formula": "Ra3In2Bi4", "space_group": "C2/m", "property": "optical response and colour of a metal", "method": {"name": "r²SCAN+rVV10", "program": "dft", "known_error": "In our tests on 21 metals, its reflectance near 633 nm missed the measured one by 4 percentage points in the median, but by 19 to 28 in copper, TiN and AuAl₂, and in an earlier test by 38 in VN."}, "notes": ["The spectrum is that of independent particles, without local fields or spin–orbit coupling. The free electrons' damping isn't calculated, but taken as 0.1 eV. The transitions between bands are smeared by 0.1 eV, and their lifetimes, which would smooth peaks and dips, are left out.", "A reflectance is a flat surface's at normal incidence, and the colour is that of its mirror reflection in daylight. They and ε are means over polarisations. The film is free-standing and has that mean ε, and the sunlight is AM1.5G. The sphere is far smaller than the wavelength, and a value for a range is a mean over photon energy. The dip is the lowest clear local minimum from 390 to 750 nm, and its place is only rough.", "The remaining notes are on the crystal's structure and ground state.", "Nearly all the compounds of Ra from which the hull is built are copies of like elements' compounds, so a missing competing phase is likelier than usual."], "caution": "Some of these results are doubtful; see the notes after them.", "structure": {"cell": {"a": 18.278, "b": 4.97, "c": 8.52, "beta": 109.07}, "sites": [["Ra", "2a", 0, 0, 0], ["Ra", "4i", 0.1339, 0, 0.5642], ["In", "4i", 0.333, 0, 0.018], ["Bi", "4i", 0.2139, 0, 0.2018], ["Bi", "4i", 0.4818, 0, 0.2976]], "relaxed_in": "r²SCAN+rVV10", "starting_structure": "a guess, made by putting other elements into another crystal's structure, with its cell estimated from like compounds, by learned potentials and a fit to DFT's volumes"}, "values": {"unscreened_plasma_energy_of_free_electrons_eV": null, "polarisation_of_plasmon_and_onset": "none, as they are those of the mean ε", "lowest_plasmon_eV": null, "interband_onset_eV": null, "reflectance_percent": {"450 nm": 44, "550 nm": 42, "633 nm": 40, "650 nm": 40}, "permittivity_at_633_nm": {"ε1": 11, "ε2": 13}, "dip_in_reflectance": {"wavelength_nm": 640, "reflectance_percent": 40}, "interband_ε2": {"0.5 eV": 7.4, "0.75 eV": 9.0, "1 eV": 16, "1.25 eV": 14, "1.5 eV": 11, "2 eV": 13, "3 eV": 15, "5 eV": 6.3}, "colour_CIELAB": {"L*": 71, "a*": -1, "b*": -2, "C*": 2}, "sunlight_absorbed_by_an_opaque_piece_percent": 57, "daylight_through_a_10_nm_film_percent": 31, "width_of_hyperbolic_range_eV": 0.0, "absorption_of_a_small_sphere_in_water_um2_per_um3": {"400 to 700 nm": 12, "700 to 1350 nm": 4.0}, "mean_interband_ε2_from_800_to_2500_nm": 12}, "ground_state": {"method": "r²SCAN+rVV10", "program": "dft", "energy_above_hull_meV_per_atom": 0, "magnetic_order": "none"}, "notes_on_the_results": {"notes": ["In this method it is a semimetal, whose few free carriers depend on how the Fermi level is smeared. Their plasma energy comes out about 1.2 eV (1.5 along b, 1.2 at 36° from c and 0.8 at 17° from a), which is too rough to count as a value, and the plasmon gets none either.", "Up to 8 eV, the mean ε₂ of the transitions between bands has local peaks of 17 at 1.1 eV and 15 at 3.0 eV. It is already over 1 at 0.3 eV, the lowest energy that is looked at, so no onset is given.", "At 633 nm, depending on the polarisation, the reflectance runs from 36 to 45%, a contrast of 9 points.", "The absorption of a small sphere of it in water has no strong, clear peak between 0.5 and 5 eV, but rises to 88 μm² per μm³ by 5 eV. The sphere's plasmon needs ε₁ near −3.5 and a small ε₂.", "From 3.09 eV to 3.88 eV, ε₁ is negative for one polarisation and positive for another, and that is the widest of several such stretches. But to count as hyperbolic it has to be larger in size than ε₂ in both, and no such range is 0.05 eV wide. Within that stretch it comes nearest at 3.50 eV, where ε is −4.0 + 14i at 40° from c and 3.9 + 14i at 21° from a."]}, "run_times": {"this_property": ["r²SCAN+rVV10 single point with independent-particle optics (9 atoms, 160 k-points, 111 empty bands, k·p interpolation between the k-points): 14 min on 16 vCPUs (AMD EPYC)."]}}